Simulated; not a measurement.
{"formula": "BeAlH5", "space_group": "P2_1", "property": "electric field gradients and quadrupole couplings", "method": {"name": "r²SCAN", "program": "dft", "known_error": "In our tests on 74 crystals, 83 quadrupole couplings of various elements lay typically 10% from the measured ones, and within 25% four times in five, though small ones can be far off."}, "notes": ["The gradients are for atoms at rest. Vzz is the tensor's principal value of largest size. A coupling is the size of eQVzz/h, for the isotope's tabulated quadrupole moment Q (Stone, IAEA, INDC(NDS)-0833, 2021). A site's number counts its element's sites in the structure's order.", "Our tests had no ²H.", "The remaining notes are on the crystal's structure and ground state.", "The gap in r²SCAN is typically 20 to 30% too narrow, by our tests."], "structure": {"cell": {"a": 4.655, "b": 4.276, "c": 6.214, "beta": 92.83}, "sites": [["Be", "2a", 0.0022, 0, 0.1202], ["Al", "2a", 0.2439, 0.7398, 0.5008], ["H", "2a", 0.0545, 0.0466, 0.5897], ["H", "2a", 0.1239, 0.2648, 0.017], ["H", "2a", 0.2383, 0.5844, 0.7555], ["H", "2a", 0.2508, 0.8922, 0.2452], ["H", "2a", 0.4493, 0.435, 0.4198]], "relaxed_in": "r²SCAN", "starting_structure": "a calculated one from the Alexandria database"}, "values": {"sites": {"Be": {"Vzz_1e21_V_per_m2": -0.091, "asymmetry": 0.31, "isotope": "9Be", "quadrupole_coupling_size_MHz": 0.116, "highest_NQR_line_MHz": 0.059}, "Al": {"Vzz_1e21_V_per_m2": 0.32, "asymmetry": 0.32, "Vzz_axis": "at 78° to the line to its nearest atom, an H", "isotope": "27Al", "quadrupole_coupling_size_MHz": 1.13, "highest_NQR_line_MHz": 0.334}, "H1": {"Vzz_1e21_V_per_m2": 1.33, "asymmetry": 0.21, "isotope": "2H", "quadrupole_coupling_size_MHz": 0.092, "highest_NQR_line_MHz": 0.074}, "H2": {"Vzz_1e21_V_per_m2": 1.55, "asymmetry": 0.22, "isotope": "2H", "quadrupole_coupling_size_MHz": 0.107, "highest_NQR_line_MHz": 0.086}, "H3": {"Vzz_1e21_V_per_m2": 1.32, "asymmetry": 0.25, "isotope": "2H", "quadrupole_coupling_size_MHz": 0.091, "highest_NQR_line_MHz": 0.074}, "H4": {"Vzz_1e21_V_per_m2": 1.24, "asymmetry": 0.32, "isotope": "2H", "quadrupole_coupling_size_MHz": 0.085, "highest_NQR_line_MHz": 0.071}, "H5": {"Vzz_1e21_V_per_m2": 1.33, "asymmetry": 0.15, "isotope": "2H", "quadrupole_coupling_size_MHz": 0.092, "highest_NQR_line_MHz": 0.072}}}, "ground_state": {"method": "r²SCAN", "program": "dft", "energy_above_hull_meV_per_atom": 13, "magnetic_order": "none"}, "notes_on_the_results": {"notes": ["By Löwdin's projections, Al's p orbital along the axis of Vzz holds 0.52 electrons, and the two across it 0.53 each on average. These counts move charge from anions to cations, so they compare only between sites with like neighbours, and to about 0.03 electron. In our tests an imbalance of under 0.2 electron followed the gradient poorly."]}, "run_times": {"this_property": ["r²SCAN single point with electric field gradients (14 atoms, 288 k-points): 15 s on 4 vCPUs (Intel Xeon).", "r²SCAN single point (14 atoms, 288 k-points): 30 s on 4 vCPUs (Intel Xeon).", "Together these used 3.0 vCPU-minutes."]}}